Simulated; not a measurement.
{"material": "MoSi₂ on H-terminated diamond(111)", "family": "contacts to diamond", "design": {"semiconductor": "diamond", "face": "(111)", "contact": "MoSi2", "termination": "H"}, "name": "MoSi₂ on H-terminated diamond(111)", "semiconductor": "diamond", "semiconductor_face": "(111)", "contact": "MoSi2", "contact_structure": "MoSi₂ type", "contact_space_group": "I4/mmm", "spin": "none, so any magnetic order is left out", "terminating_element": "H", "segregated_element": null, "method": "Periodic cells of alternating semiconductor and contact, each with two interfaces and its own orientation of the contact, which takes the strain. The learned potential PET-MAD chose each cell's endings and arrangement. Our DFT code then relaxed all but the semiconductor's middle in r²SCAN (PAW, 480 eV). A barrier joins r²SCAN's Fermi level to the bulk's HSE06 band edges through the electrostatic potential in that middle, with spin–orbit coupling in the valence edge. It and the interface energy are means of the cell's two interfaces. The interface energy is against the bulk semiconductor and the strained contact, whose strain energy is the learned potential's, at the chemical potentials given, which are in the middle of any range that is left free, and against the pure element for any added atoms. That with no reservoir has each cell at the potentials that favour it least, of those that the two crystals allow. A relaxation has settled once its forces are under 0.12 eV/Å and the next step promises under 0.03 eV, or once they are under 0.35 eV/Å and two steps have gained under 0.03 eV.", "check_against_measurements": {"summary": "This method failed its comparison with measurements on such contacts. Against published hole barriers of 38 contacts on bare or terminated diamond, it was 0.62 eV off (root mean square), and 0.31 eV too high on average. The difference between two contacts or terminations was 0.66 eV off, which ties with the 0.67 eV of predicting none. Compounds and interface energies are unchecked. That comparison came before terminated faces were made to keep their order, and a rerun of most of those cases was no better. The calculated gap is 5.30 eV, against a measured 5.47 (as quoted by Baumann and Nemanich, Journal of Applied Physics 83, 2072, 1998). So these values are this method's, and aren't known to be a real contact's.", "properties": {}}, "notes": ["every interface is clean and at 0 K; the search lets the outer 3 to 4 Å of each crystal mix, which for a reactive metal can take up most or all of the contact, as that may be only 11 Å thick", "the search is short and can miss the lowest arrangement, and the barriers have no image lowering or band bending", "the k-mesh is shifted to leave out the zone's centre, so states at a band's very edge aren't sampled; a negative barrier means that the Fermi level lies in the band, and its size is rough", "VASP supplied the band edges' small steps from the k-mesh to the true extrema, and the spin–orbit shift", "each face has one terminating atom for each of its outer atoms, and the search favoured arrangements that keep that layer on it under the contact"], "caution": "Some of these results are doubtful; see the notes after them.", "electron_barrier_eV": 4.77, "hole_barrier_eV": 0.53, "hse06_band_gap_eV": 5.3, "interface_energy_J_per_m2": 1.37, "interface_energy_with_no_reservoir_J_per_m2": 1.37, "values_are": "means over the cells", "cells_without_a_result": 0, "barrier_standard_error_eV": 0.07, "barrier_standard_error_is": "from the 0.14 eV by which such a contact's cells usually scatter", "chemical_potentials_against_the_elements_eV": {"C": 0.0, "Mo": -0.71, "Si": -0.35}, "cells": [{"contact_face": "(001)", "contact_strains_percent": [0.1, -3.7], "area_angstrom2": 49.4, "formula": "C198H18Mo20Si40", "electron_barrier_eV": 4.81, "hole_barrier_eV": 0.48, "interface_energy_J_per_m2": 1.47, "k_mesh": [6, 2, 1], "largest_force_eV_per_angstrom": 0.264, "relaxation_settled": true, "thickest_mixed_layer_angstrom": 0.0, "contact_atoms": 60, "contact_atoms_over_3.6_angstrom_from_the_semiconductors": 60, "structure_from_the_learned_potential": {"lattice_angstrom": [[0.0, 4.361, 0.0], [-11.33, -2.18, 0.0], [4.623, -0.74, 43.19]], "species": ["Si", "Si", "Si", "Si", "Si", "Mo", "Mo", "Mo", "Mo", "Mo", "Si", "Si", "Si", "Si", "Si", "H", "H", "H", "H", "H", "H", "H", "H", "H", "C", "C", "C", "C", "C", "C", "C", "C", "C", "C", "C", "C", "C", "C", "C", "C", "C", "C", "C", "C", "C", "C", "C", "C", "C", "C", "C", "C", "C", "C", "C", "C", "C", "C", "C", "C", "C", "C", "C", "C", "C", "C", "C", "C", "C", "C", "C", "C", "C", "C", "C", "C", "C", "C", "C", "C", "C", "C", "C", "C", "C", "C", "C", "C", "C", "C", "C", "C", "C", "C", "C", "C", "C", "C", "C", "C", "C", "C", "C", "C", "C", "C", "C", "C", "C", "C", "C", "C", "C", "C", "C", "C", "C", "C", "C", "C", "C", "C", "C", "C", "C", "C", "C", "C", "C", "C", "C", "C", "C", "C", "C", "C", "C", "C", "C", "C", "C", "C", "C", "C", "C", "C", "C", "C", "C", "C", "C", "C", "C", "C", "C", "C", "C", "C", "C", "C", "C", "C", "C", "C", "C", "C", "C", "C", "C", "C", "C", "C", "C", "C", "C", "C", "C", "C", "C", "C", "C", "C", "C", "C", "C", "C", "C", "C", "C", "C", "C", "C", "C", "C", "C", "C", "C", "C", "C", "C", "C", "C", "C", "C", "C", "C", "C", "C", "C", "C", "C", "C", "C", "C", "C", "C", "C", "C", "C", "C", "C", "C", "H", "H", "H", "H", "H", "H", "H", "H", "H", "Si", "Si", "Si", "Si", "Si", "Mo", "Mo", "Mo", "Mo", "Mo", "Si", "Si", "Si", "Si", "Si", "Si", "Si", "Si", "Si", "Si", "Mo", "Mo", "Mo", "Mo", "Mo", "Si", "Si", "Si", "Si", "Si", "Si", "Si", "Si", "Si", "Si", "Mo", "Mo", "Mo", "Mo", "Mo", "Si", "Si", "Si", "Si", "Si"], "cartesian_positions_angstrom": [[-3.796, 3.259, -17.04], [-6.062, 1.078, -17.04], [-8.328, -1.101, -17.039], [-1.53, 1.078, -17.04], [-10.594, 1.079, -17.039], [-3.797, 1.079, -15.785], [-1.531, 3.258, -15.784], [-10.595, -1.102, -15.785], [-6.063, -1.102, -15.785], [-8.329, 1.079, -15.784], [-3.794, 3.26, -14.533], [-1.528, 1.079, -14.532], [-6.059, 1.079, -14.532], [-8.326, -1.1, -14.53], [-10.592, 1.08, -14.53], [-5.03, -0.002, -11.605], [-6.291, 2.187, -11.602], [-7.548, 0.006, -11.605], [-8.81, 2.173, -11.602], [-0.0, 0.006, -11.602], [-3.774, 2.178, -11.604], [-10.061, -0.009, -11.598], [-2.517, -0.004, -11.6], [-1.257, 2.189, -11.603], [-5.034, -0.0, -10.506], [-6.292, 2.18, -10.504], [-7.553, -0.001, -10.506], [-0.0, 4.36, -10.504], [-8.81, 2.177, -10.504], [-3.775, 2.18, -10.506], [-10.069, -0.005, -10.499], [-2.517, 0.004, -10.502], [-1.258, 2.183, -10.504], [-6.293, 0.724, -10.024], [-7.55, -1.455, -10.02], [-5.033, 2.907, -10.02], [-10.069, -1.459, -10.017], [-8.81, 0.724, -10.016], [-2.518, 2.91, -10.021], [0.003, 2.906, -10.018], [-3.776, 0.729, -10.017], [-1.257, 0.728, -10.019], [-6.294, 0.728, -8.478], [-7.551, 2.904, -8.475], [-5.036, 2.907, -8.473], [-10.07, -1.456, -8.473], [-8.813, 0.724, -8.473], [-2.515, 2.909, -8.474], [-3.776, 0.726, -8.474], [0.003, 2.902, -8.472], [-1.258, 0.727, -8.473], [-6.296, -0.725, -7.961], [-5.036, 1.452, -7.958], [-7.554, 1.45, -7.962], [-8.81, -0.73, -7.963], [-3.776, -0.727, -7.957], [-10.071, 1.452, -7.959], [-1.254, 3.634, -7.959], [-11.328, -0.731, -7.957], [-2.517, 1.454, -7.959], [-6.294, -0.726, -6.42], [-5.037, 1.454, -6.417], [-7.551, 1.455, -6.422], [-3.775, -0.727, -6.416], [-10.069, 1.452, -6.417], [-8.809, -0.728, -6.422], [-1.258, 3.632, -6.417], [0.002, 1.452, -6.416], [-2.517, 1.454, -6.418], [-6.295, 2.182, -5.902], [-5.036, -0.001, -5.904], [-8.81, 2.179, -5.906], [-3.776, 2.179, -5.901], [-7.552, 0.002, -5.907], [-2.516, -0.0, -5.902], [-10.067, -0.002, -5.903], [-11.329, 2.178, -5.905], [-1.257, 2.178, -5.903], [-6.293, 2.182, -4.366], [-3.779, 2.18, -4.364], [-7.553, 0.001, -4.371], [-2.519, -0.003, -4.364], [-5.037, -0.003, -4.367], [-8.809, 2.181, -4.369], [-10.069, -0.002, -4.366], [0.002, -0.002, -4.368], [-1.26, 2.18, -4.365], [-5.036, 2.907, -3.85], [-2.52, 2.905, -3.851], [-3.779, 0.726, -3.853], [0.001, 2.905, -3.853], [-1.258, 0.724, -3.854], [-8.811, 0.728, -3.852], [-10.068, -1.456, -3.852], [-6.294, 0.727, -3.853], [-7.55, -1.452, -3.853], [-5.036, 2.907, -2.313], [-2.518, 2.907, -2.313], [-3.777, 0.727, -2.313], [0.0, 2.907, -2.313], [-1.259, 0.727, -2.313], [-8.812, 0.727, -2.313], [-10.071, -1.454, -2.313], [-6.294, 0.727, -2.313], [-7.553, -1.454, -2.313], [-3.777, -0.727, -1.799], [-1.259, 3.634, -1.799], [-2.518, 1.454, -1.799], [-10.071, 1.454, -1.799], [0.0, 1.454, -1.799], [-7.553, 1.454, -1.799], [-8.812, -0.727, -1.799], [-5.036, 1.454, -1.799], [-6.294, -0.727, -1.799], [-3.777, -0.727, -0.257], [-1.259, 3.634, -0.257], [-2.518, 1.454, -0.257], [-10.071, 1.454, -0.257], [0.0, 1.454, -0.257], [-7.553, 1.454, -0.257], [-8.812, -0.727, -0.257], [-5.036, 1.454, -0.257], [-6.294, -0.727, -0.257], [-2.518, 0.0, 0.257], [0.0, 4.361, 0.257], [-1.259, 2.18, 0.257], [-8.812, 2.18, 0.257], [-10.071, 0.0, 0.257], [-6.294, 2.18, 0.257], [-7.553, 0.0, 0.257], [-3.777, 2.18, 0.257], [-5.036, 0.0, 0.257], [-2.518, 0.0, 1.799], [0.0, 4.361, 1.799], [-1.259, 2.18, 1.799], [-8.812, 2.18, 1.799], [-10.071, 0.0, 1.799], [-6.294, 2.18, 1.799], [-7.553, 0.0, 1.799], [-3.777, 2.18, 1.799], [-5.036, 0.0, 1.799], [-1.259, 0.727, 2.313], [-10.071, -1.454, 2.313], [0.0, 2.907, 2.313], [-7.553, -1.454, 2.313], [-8.812, 0.727, 2.313], [-5.036, 2.907, 2.313], [-6.294, 0.727, 2.313], [-2.518, 2.907, 2.313], [-3.777, 0.727, 2.313], [-1.26, 0.724, 3.854], [-10.07, -1.456, 3.854], [0.0, 2.907, 3.853], [-7.552, -1.456, 3.854], [-8.812, 0.725, 3.851], [-5.034, 2.906, 3.852], [-6.295, 0.726, 3.853], [-2.518, 2.907, 3.852], [-3.778, 0.725, 3.852], [0.0, 1.452, 4.368], [-1.26, 3.631, 4.367], [-10.07, 1.45, 4.366], [-7.555, 1.451, 4.366], [-2.52, 1.453, 4.366], [-3.776, -0.729, 4.365], [-8.81, -0.727, 4.367], [-5.035, 1.453, 4.366], [-6.292, -0.728, 4.366], [-10.07, 1.452, 5.903], [-0.0, 1.451, 5.907], [-7.552, 1.451, 5.903], [-6.294, -0.73, 5.904], [-1.26, 3.63, 5.903], [-8.811, -0.729, 5.906], [-5.036, 1.452, 5.904], [-3.776, 3.632, 5.901], [-2.519, 1.452, 5.903], [-11.331, -2.185, 6.418], [-10.071, -0.001, 6.418], [-7.551, -0.002, 6.418], [-8.811, 2.177, 6.419], [-2.518, -0.002, 6.417], [-6.295, 2.178, 6.419], [-1.26, 2.177, 6.419], [-5.034, -0.002, 6.418], [-3.777, 2.18, 6.418], [-10.069, -0.005, 7.961], [-2.516, -0.004, 7.958], [-0.002, 4.356, 7.959], [-1.26, 2.178, 7.96], [-7.553, -0.005, 7.959], [-8.813, 2.179, 7.96], [-6.293, 2.176, 7.959], [-5.034, 0.0, 7.96], [-3.778, 2.176, 7.96], [-1.259, 0.725, 8.474], [-7.551, -1.458, 8.472], [-10.074, -1.459, 8.472], [-2.519, 2.904, 8.473], [-5.036, 2.906, 8.475], [-3.772, 0.722, 8.474], [-11.329, 0.721, 8.472], [-6.296, 0.723, 8.474], [-8.811, 0.724, 8.474], [-7.553, -1.457, 10.016], [-2.518, 2.905, 10.018], [-6.294, 0.724, 10.018], [-10.07, -1.456, 10.017], [-1.26, 0.723, 10.018], [-5.038, 2.904, 10.021], [-0.001, 2.905, 10.017], [-3.777, 0.723, 10.02], [-8.81, 0.724, 10.02], [-6.296, -0.729, 10.503], [-3.778, -0.731, 10.502], [-10.071, 1.45, 10.499], [-0.0, 1.451, 10.5], [-1.259, 3.63, 10.504], [-2.519, 1.451, 10.503], [-7.552, 1.452, 10.503], [-8.811, -0.731, 10.503], [-5.036, 1.45, 10.507], [-6.293, -0.721, 11.602], [-3.777, 3.626, 11.601], [-10.066, 1.446, 11.599], [-1.256, 3.628, 11.603], [-0.004, 1.452, 11.599], [-2.517, 1.452, 11.602], [-7.551, 1.453, 11.602], [-8.812, -0.734, 11.602], [-5.035, 1.449, 11.606], [-8.231, 0.34, 14.493], [-10.497, -1.84, 14.494], [-5.964, 2.52, 14.495], [-3.699, 0.34, 14.496], [-1.434, 2.521, 14.496], [-10.5, 0.341, 15.749], [-8.234, 2.521, 15.749], [-3.702, 2.521, 15.75], [-5.968, 0.34, 15.75], [-1.436, 0.34, 15.75], [-10.499, -1.84, 17.008], [-8.233, 0.34, 17.008], [-5.967, 2.52, 17.008], [-3.701, 0.34, 17.009], [-1.435, 2.52, 17.009], [-1.437, 0.34, 18.327], [-10.501, 0.34, 18.327], [-5.969, 0.34, 18.327], [-3.703, 2.52, 18.327], [-8.235, 2.52, 18.326], [-3.704, 0.34, 19.627], [-1.438, 2.52, 19.627], [-8.235, 0.34, 19.626], [-5.97, 2.52, 19.627], [-10.501, -1.84, 19.626], [-1.437, 0.34, 20.915], [-10.501, 0.34, 20.915], [-5.969, 0.34, 20.915], [-3.703, 2.52, 20.915], [-8.235, 2.52, 20.915], [-3.704, 0.34, 22.241], [-1.438, 2.52, 22.241], [-8.236, 0.34, 22.241], [-5.97, 2.52, 22.241], [-10.502, -1.841, 22.241], [-5.971, 0.34, 23.528], [-3.705, 2.52, 23.528], [-10.503, 0.34, 23.527], [-8.237, 2.52, 23.527], [-1.439, 0.34, 23.528], [-3.705, 0.34, 24.828], [-1.439, 2.52, 24.828], [-8.236, 0.339, 24.828], [-5.97, 2.52, 24.828], [-10.502, -1.841, 24.828]]}, "structure_relaxed_in_r2scan": {"lattice_angstrom": [[0.0, 4.361, 0.0], [-11.33, -2.18, 0.0], [4.625, -0.731, 43.243]], "species": ["Si", "Si", "Si", "Si", "Si", "Mo", "Mo", "Mo", "Mo", "Mo", "Si", "Si", "Si", "Si", "Si", "H", "H", "H", "H", "H", "H", "H", "H", "H", "C", "C", "C", "C", "C", "C", "C", "C", "C", "C", "C", "C", "C", "C", "C", "C", "C", "C", "C", "C", "C", "C", "C", "C", "C", "C", "C", "C", "C", "C", "C", "C", "C", "C", "C", "C", "C", "C", "C", "C", "C", "C", "C", "C", "C", "C", "C", "C", "C", "C", "C", "C", "C", "C", "C", "C", "C", "C", "C", "C", "C", "C", "C", "C", "C", "C", "C", "C", "C", "C", "C", "C", "C", "C", "C", "C", "C", "C", "C", "C", "C", "C", "C", "C", "C", "C", "C", "C", "C", "C", "C", "C", "C", "C", "C", "C", "C", "C", "C", "C", "C", "C", "C", "C", "C", "C", "C", "C", "C", "C", "C", "C", "C", "C", "C", "C", "C", "C", "C", "C", "C", "C", "C", "C", "C", "C", "C", "C", "C", "C", "C", "C", "C", "C", "C", "C", "C", "C", "C", "C", "C", "C", "C", "C", "C", "C", "C", "C", "C", "C", "C", "C", "C", "C", "C", "C", "C", "C", "C", "C", "C", "C", "C", "C", "C", "C", "C", "C", "C", "C", "C", "C", "C", "C", "C", "C", "C", "C", "C", "C", "C", "C", "C", "C", "C", "C", "C", "C", "C", "C", "C", "C", "C", "C", "C", "C", "C", "C", "H", "H", "H", "H", "H", "H", "H", "H", "H", "Si", "Si", "Si", "Si", "Si", "Mo", "Mo", "Mo", "Mo", "Mo", "Si", "Si", "Si", "Si", "Si", "Si", "Si", "Si", "Si", "Si", "Mo", "Mo", "Mo", "Mo", "Mo", "Si", "Si", "Si", "Si", "Si", "Si", "Si", "Si", "Si", "Si", "Mo", "Mo", "Mo", "Mo", "Mo", "Si", "Si", "Si", "Si", "Si"], "cartesian_positions_angstrom": [[-3.796, 3.254, -17.044], [-6.061, 1.074, -17.044], [-8.327, -1.106, -17.044], [-1.53, 1.074, -17.044], [-10.593, 1.074, -17.044], [-3.795, 1.074, -15.771], [-1.53, 3.254, -15.771], [-10.593, -1.106, -15.771], [-6.061, -1.106, -15.77], [-8.327, 1.074, -15.771], [-3.795, 3.254, -14.514], [-1.53, 1.074, -14.514], [-6.061, 1.074, -14.513], [-8.327, -1.106, -14.513], [-10.593, 1.074, -14.514], [-5.036, 0.008, -11.616], [-6.298, 2.179, -11.615], [-7.558, -0.004, -11.621], [-8.816, 2.19, -11.622], [0.005, -0.001, -11.618], [-3.773, 2.18, -11.614], [-10.078, 0.01, -11.615], [-2.523, 0.004, -11.616], [-1.26, 2.176, -11.617], [-5.038, 0.004, -10.513], [-6.298, 2.184, -10.512], [-7.559, 0.0, -10.518], [0.001, 4.365, -10.515], [-8.816, 2.184, -10.519], [-3.775, 2.183, -10.511], [-10.076, 0.007, -10.512], [-2.518, 0.0, -10.513], [-1.257, 2.18, -10.514], [-6.3, 0.728, -10.033], [-7.56, -1.452, -10.029], [-5.037, 2.91, -10.029], [-10.072, -1.446, -10.029], [-8.816, 0.732, -10.031], [-2.515, 2.908, -10.027], [-0.004, 2.913, -10.026], [-3.778, 0.728, -10.027], [-1.259, 0.728, -10.028], [-6.301, 0.73, -8.483], [-7.552, 2.907, -8.479], [-5.04, 2.908, -8.48], [-10.068, -1.448, -8.479], [-8.814, 0.727, -8.481], [-2.519, 2.91, -8.477], [-3.779, 0.734, -8.475], [0.004, 2.912, -8.476], [-1.257, 0.731, -8.477], [-6.297, -0.722, -7.966], [-5.044, 1.456, -7.965], [-7.558, 1.455, -7.964], [-8.808, -0.725, -7.966], [-3.782, -0.724, -7.967], [-10.068, 1.46, -7.967], [-1.258, 3.637, -7.967], [-11.327, -0.722, -7.966], [-2.517, 1.457, -7.963], [-6.298, -0.725, -6.424], [-5.041, 1.457, -6.424], [-7.552, 1.455, -6.423], [-3.78, -0.726, -6.423], [-10.072, 1.458, -6.427], [-8.81, -0.728, -6.426], [-1.26, 3.634, -6.424], [0.004, 1.462, -6.424], [-2.521, 1.457, -6.422], [-6.298, 2.184, -5.908], [-5.04, 0.004, -5.911], [-8.812, 2.181, -5.91], [-3.782, 2.181, -5.909], [-7.556, 0.003, -5.909], [-2.52, 0.003, -5.91], [-10.066, 0.005, -5.913], [-11.331, 2.186, -5.915], [-1.26, 2.18, -5.912], [-6.296, 2.177, -4.368], [-3.777, 2.182, -4.367], [-7.548, -0.002, -4.367], [-2.522, 0.005, -4.367], [-5.034, -0.002, -4.369], [-8.811, 2.18, -4.368], [-10.069, 0.002, -4.37], [-0.001, 0.003, -4.371], [-1.26, 2.183, -4.371], [-5.039, 2.906, -3.855], [-2.518, 2.911, -3.855], [-3.782, 0.73, -3.853], [-0.001, 2.909, -3.856], [-1.26, 0.73, -3.856], [-8.808, 0.726, -3.855], [-10.071, -1.452, -3.856], [-6.292, 0.726, -3.853], [-7.553, -1.455, -3.854], [-5.036, 2.907, -2.313], [-2.518, 2.907, -2.313], [-3.777, 0.727, -2.313], [0.0, 2.907, -2.313], [-1.259, 0.727, -2.313], [-8.812, 0.727, -2.313], [-10.071, -1.454, -2.313], [-6.294, 0.727, -2.313], [-7.553, -1.454, -2.313], [-3.777, -0.727, -1.799], [-1.259, 3.634, -1.799], [-2.518, 1.454, -1.799], [-10.071, 1.454, -1.799], [0.0, 1.454, -1.799], [-7.553, 1.454, -1.799], [-8.812, -0.727, -1.799], [-5.036, 1.454, -1.799], [-6.294, -0.727, -1.799], [-3.777, -0.727, -0.257], [-1.259, 3.634, -0.257], [-2.518, 1.454, -0.257], [-10.071, 1.454, -0.257], [0.0, 1.454, -0.257], [-7.553, 1.454, -0.257], [-8.812, -0.727, -0.257], [-5.036, 1.454, -0.257], [-6.294, -0.727, -0.257], [-2.518, 0.0, 0.257], [0.0, 4.361, 0.257], [-1.259, 2.18, 0.257], [-8.812, 2.18, 0.257], [-10.071, 0.0, 0.257], [-6.294, 2.18, 0.257], [-7.553, 0.0, 0.257], [-3.777, 2.18, 0.257], [-5.036, 0.0, 0.257], [-2.518, 0.0, 1.799], [0.0, 4.361, 1.799], [-1.259, 2.18, 1.799], [-8.812, 2.18, 1.799], [-10.071, 0.0, 1.799], [-6.294, 2.18, 1.799], [-7.553, 0.0, 1.799], [-3.777, 2.18, 1.799], [-5.036, 0.0, 1.799], [-1.259, 0.727, 2.313], [-10.071, -1.454, 2.313], [0.0, 2.907, 2.313], [-7.553, -1.454, 2.313], [-8.812, 0.727, 2.313], [-5.036, 2.907, 2.313], [-6.294, 0.727, 2.313], [-2.518, 2.907, 2.313], [-3.777, 0.727, 2.313], [-1.26, 0.727, 3.854], [-10.07, -1.45, 3.856], [0.0, 2.907, 3.855], [-7.55, -1.452, 3.854], [-8.81, 0.726, 3.857], [-5.033, 2.904, 3.854], [-6.293, 0.725, 3.853], [-2.517, 2.904, 3.855], [-3.778, 0.724, 3.854], [-0.004, 1.454, 4.37], [-1.26, 3.636, 4.369], [-10.071, 1.456, 4.369], [-7.55, 1.455, 4.369], [-2.52, 1.451, 4.368], [-3.777, -0.728, 4.368], [-8.809, -0.728, 4.371], [-5.036, 1.452, 4.368], [-6.291, -0.727, 4.367], [-10.068, 1.457, 5.912], [0.001, 1.453, 5.912], [-7.548, 1.454, 5.912], [-6.293, -0.727, 5.908], [-1.258, 3.634, 5.912], [-8.81, -0.724, 5.913], [-5.034, 1.451, 5.909], [-3.773, 3.632, 5.91], [-2.518, 1.453, 5.91], [-11.33, -2.181, 6.426], [-10.071, 0.003, 6.425], [-7.55, 0.001, 6.426], [-8.808, 2.182, 6.425], [-2.517, 0.0, 6.423], [-6.29, 2.183, 6.425], [-1.259, 2.18, 6.425], [-5.033, -0.002, 6.423], [-3.778, 2.179, 6.424], [-10.067, -0.004, 7.968], [-2.514, -0.001, 7.964], [-0.0, 4.362, 7.966], [-1.257, 2.182, 7.966], [-7.554, 0.001, 7.967], [-8.808, 2.182, 7.968], [-6.29, 2.18, 7.967], [-5.032, 0.003, 7.965], [-3.777, 2.183, 7.965], [-1.258, 0.729, 8.479], [-7.549, -1.452, 8.481], [-10.071, -1.457, 8.482], [-2.518, 2.908, 8.48], [-5.034, 2.912, 8.48], [-3.772, 0.728, 8.478], [-11.326, 0.728, 8.478], [-6.294, 0.725, 8.48], [-8.812, 0.729, 8.482], [-7.55, -1.456, 10.031], [-2.518, 2.91, 10.028], [-6.292, 0.726, 10.031], [-10.067, -1.457, 10.032], [-1.258, 0.726, 10.029], [-5.033, 2.907, 10.03], [0.004, 2.907, 10.028], [-3.779, 0.731, 10.03], [-8.807, 0.724, 10.031], [-6.292, -0.728, 10.519], [-3.776, -0.724, 10.515], [-10.066, 1.451, 10.517], [0.002, 1.452, 10.512], [-1.257, 3.634, 10.511], [-2.517, 1.456, 10.512], [-7.55, 1.452, 10.524], [-8.809, -0.729, 10.519], [-5.037, 1.457, 10.523], [-6.294, -0.732, 11.622], [-3.777, 3.64, 11.619], [-10.066, 1.457, 11.62], [-1.254, 3.633, 11.615], [0.005, 1.448, 11.615], [-2.516, 1.454, 11.615], [-7.55, 1.451, 11.627], [-8.807, -0.729, 11.622], [-5.038, 1.456, 11.626], [-8.236, 0.342, 14.46], [-10.502, -1.838, 14.461], [-5.969, 2.523, 14.46], [-3.703, 0.342, 14.46], [-1.438, 2.523, 14.461], [-10.502, 0.342, 15.718], [-8.236, 2.523, 15.718], [-3.704, 2.523, 15.718], [-5.97, 0.342, 15.718], [-1.438, 0.342, 15.718], [-10.502, -1.838, 16.991], [-8.236, 0.342, 16.991], [-5.97, 2.523, 16.991], [-3.704, 0.342, 16.991], [-1.438, 2.523, 16.991], [-1.437, 0.343, 18.3], [-10.5, 0.343, 18.301], [-5.968, 0.343, 18.3], [-3.703, 2.523, 18.3], [-8.234, 2.523, 18.3], [-3.702, 0.343, 19.624], [-1.436, 2.523, 19.624], [-8.234, 0.343, 19.624], [-5.968, 2.523, 19.624], [-10.5, -1.838, 19.624], [-1.436, 0.343, 20.923], [-10.5, 0.343, 20.923], [-5.968, 0.343, 20.923], [-3.702, 2.523, 20.923], [-8.234, 2.523, 20.923], [-3.702, 0.343, 22.267], [-1.436, 2.523, 22.267], [-8.234, 0.343, 22.267], [-5.968, 2.523, 22.267], [-10.5, -1.838, 22.267], [-5.968, 0.343, 23.567], [-3.702, 2.523, 23.567], [-10.5, 0.343, 23.567], [-8.234, 2.523, 23.567], [-1.436, 0.343, 23.567], [-3.702, 0.343, 24.89], [-1.436, 2.523, 24.89], [-8.234, 0.343, 24.89], [-5.968, 2.523, 24.89], [-10.5, -1.838, 24.89]]}}, {"contact_face": "(110)", "contact_strains_percent": [-3.4, -3.7], "area_angstrom2": 32.9, "formula": "C132H12Mo12Si24", "electron_barrier_eV": 4.65, "hole_barrier_eV": 0.65, "interface_energy_J_per_m2": 1.36, "k_mesh": [6, 4, 1], "largest_force_eV_per_angstrom": 0.271, "relaxation_settled": true, "thickest_mixed_layer_angstrom": 0.0, "contact_atoms": 36, "contact_atoms_over_3.6_angstrom_from_the_semiconductors": 36, "structure_from_the_learned_potential": {"lattice_angstrom": [[0.0, 4.361, 0.0], [-7.553, 0.0, 0.0], [-3.171, -1.821, 40.038]], "species": ["Mo", "Mo", "Si", "Si", "Si", "Si", "Mo", "Mo", "Si", "Si", "Si", "Si", "H", "H", "H", "H", "H", "H", "C", "C", "C", "C", "C", "C", "C", "C", "C", "C", "C", "C", "C", "C", "C", "C", "C", "C", "C", "C", "C", "C", "C", "C", "C", "C", "C", "C", "C", "C", "C", "C", "C", "C", "C", "C", "C", "C", "C", "C", "C", "C", "C", "C", "C", "C", "C", "C", "C", "C", "C", "C", "C", "C", "C", "C", "C", "C", "C", "C", "C", "C", "C", "C", "C", "C", "C", "C", "C", "C", "C", "C", "C", "C", "C", "C", "C", "C", "C", "C", "C", "C", "C", "C", "C", "C", "C", "C", "C", "C", "C", "C", "C", "C", "C", "C", "C", "C", "C", "C", "C", "C", "C", "C", "C", "C", "C", "C", "C", "C", "C", "C", "C", "C", "C", "C", "C", "C", "C", "C", "C", "C", "C", "C", "C", "C", "C", "C", "C", "C", "C", "C", "H", "H", "H", "H", "H", "H", "Si", "Si", "Si", "Si", "Mo", "Mo", "Si", "Si", "Si", "Si", "Mo", "Mo", "Si", "Si", "Mo", "Mo", "Si", "Si", "Si", "Si", "Mo", "Mo", "Si", "Si"], "cartesian_positions_angstrom": [[-3.142, 1.099, -16.61], [-6.918, 3.277, -16.61], [-4.399, 3.276, -16.572], [-0.623, 1.094, -16.572], [-5.66, 1.096, -16.572], [-1.883, 3.279, -16.572], [-5.027, 0.006, -14.402], [-1.25, 2.186, -14.402], [-3.756, 2.166, -14.243], [0.021, 4.347, -14.243], [-6.299, 2.208, -14.268], [-2.522, 0.028, -14.269], [-1.266, 2.181, -11.61], [-5.031, 0.012, -11.612], [-2.511, 0.004, -11.607], [-6.292, 2.183, -11.6], [-3.772, 2.179, -11.606], [0.002, 4.358, -11.596], [-1.262, 2.182, -10.501], [-2.515, 0.0, -10.506], [-5.035, 0.002, -10.502], [-6.292, 2.182, -10.5], [-3.776, 2.177, -10.505], [-0.001, -0.004, -10.497], [-2.518, 2.907, -10.021], [-5.032, 2.91, -10.021], [-6.294, 0.728, -10.021], [-3.773, 0.724, -10.017], [-7.553, 2.903, -10.021], [-1.259, 0.728, -10.016], [-2.514, 2.904, -8.471], [-6.292, 0.726, -8.471], [-5.034, 2.907, -8.472], [-3.78, 0.726, -8.466], [-7.554, 2.906, -8.473], [-1.257, 0.731, -8.464], [-2.521, 1.453, -7.955], [-5.036, 1.455, -7.95], [-3.774, 3.63, -7.958], [-1.257, 3.636, -7.958], [0.007, 1.455, -7.955], [-6.292, 3.631, -7.957], [-2.514, 1.459, -6.416], [-5.036, 1.451, -6.412], [-3.773, 3.634, -6.418], [-1.259, 3.636, -6.417], [0.002, 1.455, -6.418], [-6.293, 3.635, -6.418], [-2.517, 0.004, -5.903], [-7.552, 4.364, -5.904], [-1.255, 2.182, -5.902], [-3.777, 2.18, -5.903], [-5.034, -0.002, -5.903], [-6.294, 2.181, -5.906], [-2.516, -0.004, -4.363], [-7.551, 4.358, -4.364], [-1.257, 2.186, -4.363], [-5.039, 4.358, -4.366], [-3.779, 2.179, -4.361], [-6.292, 2.182, -4.367], [-3.776, 0.722, -3.853], [-5.035, 2.907, -3.847], [-1.258, 0.729, -3.854], [-2.519, 2.905, -3.85], [-6.294, 0.728, -3.85], [-7.549, 2.907, -3.848], [-3.777, 0.727, -2.313], [-5.036, 2.907, -2.313], [-1.259, 0.727, -2.313], [-2.518, 2.907, -2.313], [-6.294, 0.727, -2.313], [-7.553, 2.907, -2.313], [-2.518, 1.454, -1.799], [-3.777, 3.634, -1.799], [0.0, 1.454, -1.799], [-1.259, 3.634, -1.799], [-5.036, 1.454, -1.799], [-6.294, 3.634, -1.799], [-2.518, 1.454, -0.257], [-3.777, 3.634, -0.257], [0.0, 1.454, -0.257], [-1.259, 3.634, -0.257], [-5.036, 1.454, -0.257], [-6.294, 3.634, -0.257], [-1.259, 2.18, 0.257], [-2.518, 4.361, 0.257], [-6.294, 2.18, 0.257], [0.0, 4.361, 0.257], [-3.777, 2.18, 0.257], [-5.036, 4.361, 0.257], [-1.259, 2.18, 1.799], [-2.518, 4.361, 1.799], [-6.294, 2.18, 1.799], [0.0, 4.361, 1.799], [-3.777, 2.18, 1.799], [-5.036, 4.361, 1.799], [0.0, 2.907, 2.313], [-1.259, 0.727, 2.313], [-5.036, 2.907, 2.313], [-6.294, 0.727, 2.313], [-2.518, 2.907, 2.313], [-3.777, 0.727, 2.313], [-0.0, 2.907, 3.848], [-1.262, 0.727, 3.848], [-5.038, 2.907, 3.848], [-6.295, 0.729, 3.846], [-2.521, 2.906, 3.849], [-3.78, 0.728, 3.848], [-7.555, 1.452, 4.363], [-5.037, 1.454, 4.36], [-6.295, 3.636, 4.362], [-2.52, 1.452, 4.363], [-1.26, 3.632, 4.364], [-3.78, 3.636, 4.359], [-7.557, 1.453, 5.902], [-1.263, 3.632, 5.904], [-2.525, 1.452, 5.902], [-6.301, 3.634, 5.904], [-5.04, 1.453, 5.899], [-3.78, 3.635, 5.9], [-1.264, 2.179, 6.413], [-3.782, 2.18, 6.416], [-2.521, -0.0, 6.416], [-7.56, 0.001, 6.414], [-5.04, 4.36, 6.415], [-6.298, 2.18, 6.415], [-3.78, 2.181, 7.955], [-1.266, 2.178, 7.953], [-5.041, 4.362, 7.954], [-2.521, 0.001, 7.953], [-6.301, 2.182, 7.951], [-7.56, 0.001, 7.951], [-3.782, 0.726, 8.465], [-2.523, 2.909, 8.468], [-5.041, 2.908, 8.466], [-7.558, 2.907, 8.467], [-1.263, 0.724, 8.471], [-6.299, 0.729, 8.464], [-3.785, 0.73, 10.016], [-2.528, 2.904, 10.016], [-5.041, 2.909, 10.019], [-1.267, 0.727, 10.017], [-6.3, 0.727, 10.015], [-7.559, 2.91, 10.015], [-5.043, 1.456, 10.498], [-1.269, 3.632, 10.496], [-3.782, 3.637, 10.5], [-2.526, 1.452, 10.502], [-7.56, 1.454, 10.497], [-6.3, 3.636, 10.5], [-5.042, 1.46, 11.601], [-1.269, 3.628, 11.599], [-3.794, 3.644, 11.602], [0.002, 1.449, 11.599], [-2.534, 1.452, 11.616], [-6.289, 3.636, 11.614], [-3.804, 3.664, 14.256], [-0.028, 1.483, 14.256], [-5.038, 1.442, 14.261], [-1.262, 3.623, 14.261], [-6.308, 3.642, 14.405], [-2.531, 1.462, 14.405], [-6.942, 0.372, 16.577], [-3.166, 2.552, 16.577], [-5.682, 2.549, 16.578], [-1.906, 0.369, 16.578], [-4.424, 0.37, 16.624], [-0.648, 2.55, 16.624], [-0.02, 1.46, 18.878], [-3.797, 3.64, 18.878], [-6.315, 3.64, 18.891], [-2.538, 1.46, 18.891], [-1.278, 3.64, 18.879], [-5.055, 1.459, 18.879], [-1.909, 0.37, 21.168], [-5.686, 2.55, 21.168], [-0.65, 2.549, 21.159], [-4.427, 0.369, 21.159], [-3.167, 2.548, 21.17], [-6.943, 0.368, 21.169]]}, "structure_relaxed_in_r2scan": {"lattice_angstrom": [[0.0, 4.361, 0.0], [-7.553, 0.0, 0.0], [-3.157, -1.809, 40.642]], "species": ["Mo", "Mo", "Si", "Si", "Si", "Si", "Mo", "Mo", "Si", "Si", "Si", "Si", "H", "H", "H", "H", "H", "H", "C", "C", "C", "C", "C", "C", "C", "C", "C", "C", "C", "C", "C", "C", "C", "C", "C", "C", "C", "C", "C", "C", "C", "C", "C", "C", "C", "C", "C", "C", "C", "C", "C", "C", "C", "C", "C", "C", "C", "C", "C", "C", "C", "C", "C", "C", "C", "C", "C", "C", "C", "C", "C", "C", "C", "C", "C", "C", "C", "C", "C", "C", "C", "C", "C", "C", "C", "C", "C", "C", "C", "C", "C", "C", "C", "C", "C", "C", "C", "C", "C", "C", "C", "C", "C", "C", "C", "C", "C", "C", "C", "C", "C", "C", "C", "C", "C", "C", "C", "C", "C", "C", "C", "C", "C", "C", "C", "C", "C", "C", "C", "C", "C", "C", "C", "C", "C", "C", "C", "C", "C", "C", "C", "C", "C", "C", "C", "C", "C", "C", "C", "C", "H", "H", "H", "H", "H", "H", "Si", "Si", "Si", "Si", "Mo", "Mo", "Si", "Si", "Si", "Si", "Mo", "Mo", "Si", "Si", "Mo", "Mo", "Si", "Si", "Si", "Si", "Mo", "Mo", "Si", "Si"], "cartesian_positions_angstrom": [[-3.148, 1.088, -16.963], [-6.925, 3.268, -16.963], [-4.412, 3.278, -16.926], [-0.636, 1.098, -16.926], [-5.66, 1.077, -16.928], [-1.883, 3.258, -16.928], [-5.036, -0.002, -14.727], [-1.259, 2.178, -14.727], [-3.749, 2.164, -14.652], [0.028, 4.344, -14.651], [-6.323, 2.191, -14.658], [-2.546, 0.011, -14.658], [-1.262, 2.179, -11.624], [-5.037, 0.004, -11.629], [-2.517, -0.004, -11.624], [-6.293, 2.185, -11.623], [-3.78, 2.18, -11.623], [-0.001, 4.36, -11.621], [-1.262, 2.18, -10.516], [-2.516, -0.001, -10.522], [-5.036, 0.006, -10.52], [-6.292, 2.184, -10.521], [-3.78, 2.18, -10.52], [0.001, -0.001, -10.519], [-2.521, 2.908, -10.033], [-5.034, 2.913, -10.034], [-6.296, 0.731, -10.032], [-3.774, 0.727, -10.032], [-7.553, 2.906, -10.033], [-1.258, 0.725, -10.031], [-2.516, 2.906, -8.483], [-6.296, 0.73, -8.482], [-5.035, 2.908, -8.483], [-3.778, 0.728, -8.482], [-7.549, 2.907, -8.483], [-1.262, 0.724, -8.481], [-2.518, 1.454, -7.967], [-5.036, 1.455, -7.967], [-3.775, 3.634, -7.972], [-1.256, 3.63, -7.969], [-0.004, 1.454, -7.969], [-6.292, 3.637, -7.969], [-2.518, 1.453, -6.425], [-5.036, 1.457, -6.424], [-3.776, 3.637, -6.428], [-1.26, 3.633, -6.427], [0.002, 1.452, -6.426], [-6.294, 3.636, -6.427], [-2.517, -0.0, -5.91], [-7.554, 4.36, -5.911], [-1.258, 2.179, -5.914], [-3.776, 2.184, -5.913], [-5.035, 0.002, -5.914], [-6.296, 2.182, -5.911], [-2.518, -0.0, -4.367], [-7.553, 4.36, -4.369], [-1.259, 2.18, -4.372], [-5.037, 4.364, -4.373], [-3.777, 2.181, -4.37], [-6.291, 2.182, -4.369], [-3.778, 0.727, -3.854], [-5.034, 2.912, -3.855], [-1.258, 0.727, -3.854], [-2.517, 2.906, -3.854], [-6.296, 0.729, -3.854], [-7.552, 2.906, -3.854], [-3.777, 0.727, -2.313], [-5.036, 2.907, -2.313], [-1.259, 0.727, -2.313], [-2.518, 2.907, -2.313], [-6.294, 0.727, -2.313], [-7.553, 2.907, -2.313], [-2.518, 1.454, -1.799], [-3.777, 3.634, -1.799], [0.0, 1.454, -1.799], [-1.259, 3.634, -1.799], [-5.036, 1.454, -1.799], [-6.294, 3.634, -1.799], [-2.518, 1.454, -0.257], [-3.777, 3.634, -0.257], [0.0, 1.454, -0.257], [-1.259, 3.634, -0.257], [-5.036, 1.454, -0.257], [-6.294, 3.634, -0.257], [-1.259, 2.18, 0.257], [-2.518, 4.361, 0.257], [-6.294, 2.18, 0.257], [0.0, 4.361, 0.257], [-3.777, 2.18, 0.257], [-5.036, 4.361, 0.257], [-1.259, 2.18, 1.799], [-2.518, 4.361, 1.799], [-6.294, 2.18, 1.799], [0.0, 4.361, 1.799], [-3.777, 2.18, 1.799], [-5.036, 4.361, 1.799], [0.0, 2.907, 2.313], [-1.259, 0.727, 2.313], [-5.036, 2.907, 2.313], [-6.294, 0.727, 2.313], [-2.518, 2.907, 2.313], [-3.777, 0.727, 2.313], [0.0, 2.91, 3.854], [-1.258, 0.73, 3.854], [-5.035, 2.903, 3.853], [-6.293, 0.725, 3.853], [-2.517, 2.909, 3.853], [-3.775, 0.725, 3.853], [-7.55, 1.455, 4.367], [-5.034, 1.45, 4.371], [-6.292, 3.632, 4.369], [-2.518, 1.455, 4.368], [-1.258, 3.637, 4.37], [-3.777, 3.632, 4.369], [-7.557, 1.455, 5.908], [-1.259, 3.638, 5.911], [-2.517, 1.456, 5.91], [-6.297, 3.631, 5.911], [-5.037, 1.449, 5.913], [-3.775, 3.632, 5.91], [-1.259, 2.184, 6.425], [-3.779, 2.178, 6.424], [-2.519, 0.003, 6.424], [-7.552, 0.002, 6.426], [-5.036, 4.356, 6.424], [-6.296, 2.178, 6.424], [-3.78, 2.176, 7.966], [-1.265, 2.186, 7.966], [-5.039, 4.36, 7.966], [-2.515, 0.003, 7.966], [-6.294, 2.178, 7.966], [-7.557, -0.003, 7.968], [-3.778, 0.723, 8.479], [-2.525, 2.91, 8.48], [-5.037, 2.908, 8.48], [-7.553, 2.904, 8.481], [-1.258, 0.732, 8.48], [-6.298, 0.724, 8.48], [-3.776, 0.728, 10.028], [-2.516, 2.911, 10.029], [-5.034, 2.902, 10.03], [-1.259, 0.729, 10.03], [-6.294, 0.721, 10.03], [-7.552, 2.906, 10.03], [-5.037, 1.45, 10.518], [-1.256, 3.636, 10.516], [-3.777, 3.635, 10.512], [-2.518, 1.457, 10.516], [-7.551, 1.452, 10.515], [-6.292, 3.629, 10.52], [-5.037, 1.45, 11.62], [-1.255, 3.635, 11.619], [-3.778, 3.635, 11.615], [0.004, 1.453, 11.618], [-2.519, 1.456, 11.627], [-6.289, 3.63, 11.631], [-3.815, 3.655, 14.544], [-0.038, 1.474, 14.544], [-5.019, 1.444, 14.547], [-1.242, 3.625, 14.547], [-6.305, 3.64, 14.616], [-2.528, 1.459, 14.616], [-6.929, 0.359, 16.815], [-3.153, 2.54, 16.815], [-5.681, 2.56, 16.816], [-1.904, 0.379, 16.816], [-4.417, 0.369, 16.853], [-0.64, 2.55, 16.853], [-0.014, 1.464, 19.122], [-3.79, 3.644, 19.122], [-6.305, 3.64, 19.122], [-2.529, 1.459, 19.123], [-1.267, 3.636, 19.122], [-5.044, 1.455, 19.122], [-1.902, 0.374, 21.408], [-5.679, 2.554, 21.408], [-0.641, 2.55, 21.406], [-4.417, 0.37, 21.406], [-3.156, 2.546, 21.408], [-6.932, 0.365, 21.408]]}}, {"contact_face": "(101)", "contact_strains_percent": [5.1, -3.5], "area_angstrom2": 27.4, "formula": "C100H10Mo10Si20", "electron_barrier_eV": 4.82, "hole_barrier_eV": 0.48, "interface_energy_J_per_m2": 1.33, "rough_electron_barriers_at_the_semiconductors_upper_and_lower_faces_from_the_field_in_its_middle_eV": [4.9, 4.74], "k_mesh": [6, 4, 1], "largest_force_eV_per_angstrom": 0.213, "relaxation_settled": true, "thickest_mixed_layer_angstrom": 0.0, "contact_atoms": 30, "contact_atoms_over_3.6_angstrom_from_the_semiconductors": 30, "structure_from_the_learned_potential": {"lattice_angstrom": [[0.0, 4.361, 0.0], [-6.294, -2.18, 0.0], [2.051, -1.25, 40.018]], "species": ["Si", "Si", "Si", "Si", "Mo", "Mo", "Si", "Si", "H", "H", "H", "H", "H", "C", "C", "C", "C", "C", "C", "C", "C", "C", "C", "C", "C", "C", "C", "C", "C", "C", "C", "C", "C", "C", "C", "C", "C", "C", "C", "C", "C", "C", "C", "C", "C", "C", "C", "C", "C", "C", "C", "C", "C", "C", "C", "C", "C", "C", "C", "C", "C", "C", "C", "C", "C", "C", "C", "C", "C", "C", "C", "C", "C", "C", "C", "C", "C", "C", "C", "C", "C", "C", "C", "C", "C", "C", "C", "C", "C", "C", "C", "C", "C", "C", "C", "C", "C", "C", "C", "C", "C", "C", "C", "C", "C", "C", "C", "C", "C", "C", "C", "C", "C", "H", "H", "H", "H", "H", "Si", "Si", "Mo", "Mo", "Si", "Si", "Si", "Si", "Mo", "Mo", "Si", "Si", "Si", "Si", "Mo", "Mo", "Si", "Si", "Si", "Si", "Mo", "Mo"], "cartesian_positions_angstrom": [[-3.739, 0.48, -17.07], [-0.593, 3.75, -17.069], [-4.63, 2.664, -16.102], [-1.481, 1.573, -16.099], [-2.408, -0.637, -15.199], [-5.555, 0.453, -15.199], [-3.361, 1.505, -14.316], [-0.208, 0.411, -14.308], [-5.023, 0.016, -11.61], [-2.513, 0.0, -11.608], [-1.256, 2.178, -11.602], [-6.29, 2.187, -11.606], [-3.781, 2.18, -11.606], [-5.03, 0.005, -10.508], [-2.518, 0.001, -10.507], [-1.256, 2.182, -10.5], [-6.294, 2.182, -10.503], [-3.778, 2.179, -10.502], [-6.288, 0.727, -10.019], [-1.261, 0.725, -10.02], [-2.518, 2.909, -10.019], [-5.035, -1.448, -10.021], [-3.773, 0.726, -10.019], [-2.517, 2.903, -8.475], [-1.256, 0.728, -8.475], [-0.001, 2.906, -8.478], [-5.035, -1.453, -8.478], [-3.774, 0.729, -8.475], [-2.514, 1.452, -7.958], [-1.259, 3.633, -7.963], [-5.037, 1.454, -7.966], [-3.776, -0.728, -7.966], [0.002, 1.455, -7.961], [0.001, 1.453, -6.418], [-2.514, 1.455, -6.419], [-1.259, 3.634, -6.421], [-3.774, -0.728, -6.425], [-5.037, 1.452, -6.422], [-5.031, -0.002, -5.907], [-2.517, 0.001, -5.91], [-6.295, -2.182, -5.907], [-3.775, 2.179, -5.907], [-1.259, 2.182, -5.908], [-2.518, 0.002, -4.368], [-5.032, -0.002, -4.366], [-3.776, 2.179, -4.366], [-6.294, -2.179, -4.367], [-1.259, 2.183, -4.368], [-5.034, -1.456, -3.853], [-2.519, 2.909, -3.855], [-3.776, 0.727, -3.852], [0.003, 2.907, -3.854], [-1.258, 0.729, -3.853], [-5.036, -1.454, -2.313], [-2.518, 2.907, -2.313], [-3.777, 0.727, -2.313], [0.0, 2.907, -2.313], [-1.259, 0.727, -2.313], [-3.777, -0.727, -1.799], [-1.259, 3.634, -1.799], [-2.518, 1.454, -1.799], [-5.036, 1.454, -1.799], [0.0, 1.454, -1.799], [-3.777, -0.727, -0.257], [-1.259, 3.634, -0.257], [-2.518, 1.454, -0.257], [-5.036, 1.454, -0.257], [0.0, 1.454, -0.257], [-2.518, 0.0, 0.257], [0.0, 4.361, 0.257], [-1.259, 2.18, 0.257], [-3.777, 2.18, 0.257], [-5.036, 0.0, 0.257], [-2.518, 0.0, 1.799], [0.0, 4.361, 1.799], [-1.259, 2.18, 1.799], [-3.777, 2.18, 1.799], [-5.036, 0.0, 1.799], [-1.259, 0.727, 2.313], [-5.036, -1.454, 2.313], [0.0, 2.907, 2.313], [-2.518, 2.907, 2.313], [-3.777, 0.727, 2.313], [-1.261, 0.733, 3.855], [-5.038, -1.448, 3.854], [0.0, 2.911, 3.854], [-2.52, 2.914, 3.856], [-3.778, 0.734, 3.855], [-1.259, 3.637, 4.366], [-5.037, 1.459, 4.368], [-0.003, 1.458, 4.369], [-3.779, -0.72, 4.365], [-2.52, 1.461, 4.366], [-1.262, 3.636, 5.909], [-5.042, 1.457, 5.909], [-2.527, 1.458, 5.907], [-3.781, -0.72, 5.908], [-0.006, 1.457, 5.908], [-2.518, 0.005, 6.42], [-5.042, 0.003, 6.423], [-1.265, 2.181, 6.421], [-3.783, 2.187, 6.42], [-0.004, 0.004, 6.42], [-2.525, 0.006, 7.966], [-1.261, 2.187, 7.966], [-3.78, 2.185, 7.967], [-0.005, 0.004, 7.964], [-5.041, 0.008, 7.966], [-2.52, 2.913, 8.451], [-1.265, 0.733, 8.446], [-3.783, 0.73, 8.45], [-5.04, -1.445, 8.452], [-0.005, 2.912, 8.451], [-2.519, 2.916, 9.551], [-5.034, -1.441, 9.552], [-3.78, 0.726, 9.552], [-1.264, 0.739, 9.549], [-0.011, 2.914, 9.551], [-1.134, 0.409, 12.262], [-4.278, 1.497, 12.276], [-2.078, 2.548, 13.149], [-5.225, -0.722, 13.152], [-3.002, 0.334, 14.056], [-6.154, 1.427, 14.054], [-0.748, 1.429, 15.018], [-3.897, 2.518, 15.019], [-4.814, 0.329, 16.059], [-1.666, 3.599, 16.058], [-5.723, -1.857, 17.022], [-2.576, 1.413, 17.022], [-0.308, 2.51, 17.992], [-3.456, -0.761, 17.992], [-4.368, 1.418, 18.985], [-1.221, 0.327, 18.984], [-5.274, -0.763, 19.978], [-2.127, 2.508, 19.978], [-6.154, 1.424, 20.947], [-3.007, 0.334, 20.947], [-3.922, 2.507, 21.912], [-0.775, 1.417, 21.911]]}, "structure_relaxed_in_r2scan": {"lattice_angstrom": [[0.0, 4.361, 0.0], [-6.294, -2.18, 0.0], [2.055, -1.286, 40.253]], "species": ["Si", "Si", "Si", "Si", "Mo", "Mo", "Si", "Si", "H", "H", "H", "H", "H", "C", "C", "C", "C", "C", "C", "C", "C", "C", "C", "C", "C", "C", "C", "C", "C", "C", "C", "C", "C", "C", "C", "C", "C", "C", "C", "C", "C", "C", "C", "C", "C", "C", "C", "C", "C", "C", "C", "C", "C", "C", "C", "C", "C", "C", "C", "C", "C", "C", "C", "C", "C", "C", "C", "C", "C", "C", "C", "C", "C", "C", "C", "C", "C", "C", "C", "C", "C", "C", "C", "C", "C", "C", "C", "C", "C", "C", "C", "C", "C", "C", "C", "C", "C", "C", "C", "C", "C", "C", "C", "C", "C", "C", "C", "C", "C", "C", "C", "C", "C", "H", "H", "H", "H", "H", "Si", "Si", "Mo", "Mo", "Si", "Si", "Si", "Si", "Mo", "Mo", "Si", "Si", "Si", "Si", "Mo", "Mo", "Si", "Si", "Si", "Si", "Mo", "Mo"], "cartesian_positions_angstrom": [[-3.751, 0.493, -17.219], [-0.604, 3.764, -17.219], [-4.643, 2.678, -16.283], [-1.495, 1.588, -16.283], [-2.418, -0.632, -15.368], [-5.566, 0.459, -15.368], [-3.354, 1.515, -14.491], [-0.209, 0.426, -14.49], [-5.032, -0.004, -11.611], [-2.52, 0.003, -11.607], [-1.264, 2.185, -11.616], [-6.3, 2.179, -11.607], [-3.782, 2.186, -11.61], [-5.036, 0.002, -10.51], [-2.52, 0.001, -10.506], [-1.262, 2.183, -10.514], [-6.297, 2.18, -10.506], [-3.782, 2.184, -10.509], [-6.296, 0.726, -10.022], [-1.262, 0.73, -10.022], [-2.522, 2.907, -10.022], [-5.041, -1.45, -10.021], [-3.78, 0.731, -10.022], [-2.522, 2.908, -8.475], [-1.259, 0.724, -8.474], [0.003, 2.906, -8.475], [-5.037, -1.452, -8.476], [-3.777, 0.726, -8.475], [-2.519, 1.454, -7.962], [-1.26, 3.629, -7.965], [-5.036, 1.456, -7.963], [-3.781, -0.727, -7.96], [-0.003, 1.454, -7.96], [0.0, 1.453, -6.42], [-2.518, 1.452, -6.42], [-1.258, 3.636, -6.424], [-3.778, -0.725, -6.42], [-5.036, 1.454, -6.423], [-5.037, 0.003, -5.907], [-2.52, -0.002, -5.907], [-6.295, -2.18, -5.906], [-3.78, 2.183, -5.907], [-1.261, 2.182, -5.906], [-2.517, 0.0, -4.367], [-5.036, 0.001, -4.368], [-3.777, 2.183, -4.366], [-6.296, -2.18, -4.367], [-1.26, 2.184, -4.365], [-5.039, -1.452, -3.854], [-2.521, 2.91, -3.852], [-3.778, 0.729, -3.855], [-0.0, 2.909, -3.853], [-1.261, 0.729, -3.854], [-5.036, -1.454, -2.313], [-2.518, 2.907, -2.313], [-3.777, 0.727, -2.313], [0.0, 2.907, -2.313], [-1.259, 0.727, -2.313], [-3.777, -0.727, -1.799], [-1.259, 3.634, -1.799], [-2.518, 1.454, -1.799], [-5.036, 1.454, -1.799], [0.0, 1.454, -1.799], [-3.777, -0.727, -0.257], [-1.259, 3.634, -0.257], [-2.518, 1.454, -0.257], [-5.036, 1.454, -0.257], [0.0, 1.454, -0.257], [-2.518, 0.0, 0.257], [0.0, 4.361, 0.257], [-1.259, 2.18, 0.257], [-3.777, 2.18, 0.257], [-5.036, 0.0, 0.257], [-2.518, 0.0, 1.799], [0.0, 4.361, 1.799], [-1.259, 2.18, 1.799], [-3.777, 2.18, 1.799], [-5.036, 0.0, 1.799], [-1.259, 0.727, 2.313], [-5.036, -1.454, 2.313], [0.0, 2.907, 2.313], [-2.518, 2.907, 2.313], [-3.777, 0.727, 2.313], [-1.256, 0.725, 3.852], [-5.03, -1.455, 3.851], [0.002, 2.906, 3.854], [-2.514, 2.906, 3.851], [-3.773, 0.725, 3.852], [-1.258, 3.634, 4.368], [-5.033, 1.453, 4.367], [0.002, 1.451, 4.366], [-3.774, -0.728, 4.366], [-2.516, 1.453, 4.366], [-1.251, 3.632, 5.907], [-5.03, 1.448, 5.907], [-2.512, 1.451, 5.907], [-3.771, -0.731, 5.906], [0.004, 1.451, 5.906], [-2.514, -0.004, 6.418], [-5.032, -0.006, 6.42], [-1.255, 2.18, 6.42], [-3.773, 2.177, 6.419], [0.006, -0.002, 6.42], [-2.511, -0.001, 7.965], [-1.256, 2.178, 7.966], [-3.771, 2.174, 7.965], [0.005, -0.005, 7.966], [-5.031, -0.002, 7.967], [-2.515, 2.906, 8.454], [-1.252, 0.725, 8.454], [-3.771, 0.721, 8.455], [-5.03, -1.457, 8.449], [0.003, 2.903, 8.458], [-2.514, 2.91, 9.555], [-5.029, -1.454, 9.55], [-3.767, 0.718, 9.556], [-1.254, 0.724, 9.555], [0.003, 2.901, 9.559], [-1.143, 0.419, 12.381], [-4.292, 1.51, 12.383], [-2.081, 2.566, 13.255], [-5.228, -0.705, 13.256], [-3.003, 0.347, 14.169], [-6.151, 1.437, 14.17], [-0.748, 1.441, 15.104], [-3.895, 2.531, 15.105], [-4.807, 0.345, 16.149], [-1.66, 3.616, 16.148], [-5.727, -1.851, 17.11], [-2.58, 1.42, 17.11], [-0.305, 2.513, 18.071], [-3.452, -0.758, 18.071], [-4.369, 1.414, 19.067], [-1.222, 0.324, 19.067], [-5.287, -0.775, 20.063], [-2.14, 2.495, 20.063], [-6.159, 1.409, 21.025], [-3.012, 0.318, 21.025], [-3.931, 2.483, 21.988], [-0.784, 1.392, 21.987]]}}, {"contact_face": "(101)", "contact_strains_percent": [5.1, -3.5], "area_angstrom2": 27.4, "formula": "C110H10Mo10Si20", "electron_barrier_eV": 4.79, "hole_barrier_eV": 0.51, "interface_energy_J_per_m2": 1.32, "k_mesh": [6, 4, 1], "largest_force_eV_per_angstrom": 0.301, "relaxation_settled": true, "thickest_mixed_layer_angstrom": 0.0, "contact_atoms": 30, "contact_atoms_over_3.6_angstrom_from_the_semiconductors": 30, "structure_from_the_learned_potential": {"lattice_angstrom": [[0.0, 4.361, 0.0], [-6.294, -2.18, 0.0], [1.829, -1.205, 42.044]], "species": ["Si", "Si", "Si", "Si", "Mo", "Mo", "Si", "Si", "H", "H", "H", "H", "H", "C", "C", "C", "C", "C", "C", "C", "C", "C", "C", "C", "C", "C", "C", "C", "C", "C", "C", "C", "C", "C", "C", "C", "C", "C", "C", "C", "C", "C", "C", "C", "C", "C", "C", "C", "C", "C", "C", "C", "C", "C", "C", "C", "C", "C", "C", "C", "C", "C", "C", "C", "C", "C", "C", "C", "C", "C", "C", "C", "C", "C", "C", "C", "C", "C", "C", "C", "C", "C", "C", "C", "C", "C", "C", "C", "C", "C", "C", "C", "C", "C", "C", "C", "C", "C", "C", "C", "C", "C", "C", "C", "C", "C", "C", "C", "C", "C", "C", "C", "C", "C", "C", "C", "C", "C", "C", "C", "C", "C", "C", "H", "H", "H", "H", "H", "Si", "Si", "Mo", "Mo", "Si", "Si", "Si", "Si", "Mo", "Mo", "Si", "Si", "Si", "Si", "Mo", "Mo", "Si", "Si", "Si", "Si", "Mo", "Mo"], "cartesian_positions_angstrom": [[-3.652, -0.77, -17.061], [-0.502, 2.5, -17.06], [-2.762, 1.409, -16.097], [-5.905, -1.863, -16.09], [-1.836, 3.619, -15.197], [-4.981, 0.346, -15.188], [-0.895, 1.483, -14.309], [-4.028, 2.565, -14.3], [-5.024, 0.013, -11.601], [-3.772, 2.191, -11.599], [-2.518, 0.003, -11.605], [-1.256, 2.192, -11.603], [0.002, -0.004, -11.608], [-2.514, 0.005, -10.504], [-5.03, 0.004, -10.501], [-3.772, 2.187, -10.496], [-1.255, 2.188, -10.501], [0.002, 0.004, -10.506], [-2.513, 2.913, -10.016], [-5.033, -1.45, -10.02], [-1.255, 0.734, -10.018], [-3.772, 0.732, -10.015], [-6.29, 0.731, -10.017], [-2.516, 2.91, -8.47], [-5.032, -1.447, -8.474], [-1.258, 0.728, -8.472], [-3.775, 0.734, -8.468], [0.006, 2.91, -8.472], [-5.034, 1.462, -7.954], [-2.513, 1.457, -7.958], [0.001, 1.455, -7.958], [-3.774, -0.721, -7.961], [-1.255, 3.635, -7.956], [-2.518, 1.459, -6.419], [-5.031, 1.456, -6.415], [-6.293, -0.726, -6.418], [-1.254, 3.636, -6.415], [-3.773, -0.724, -6.421], [-3.774, 2.184, -5.9], [-1.257, 2.182, -5.906], [0.004, 0.002, -5.902], [-5.033, 0.001, -5.905], [-2.514, 0.004, -5.907], [-3.774, 2.185, -4.36], [-1.257, 2.184, -4.367], [-5.034, -0.002, -4.366], [0.001, 4.364, -4.36], [-2.518, 0.003, -4.365], [-5.032, -1.452, -3.848], [-2.514, 2.911, -3.85], [-3.778, 0.729, -3.852], [0.003, 2.908, -3.852], [-1.26, 0.731, -3.851], [-5.036, -1.454, -2.313], [-2.518, 2.907, -2.313], [-3.777, 0.727, -2.313], [0.0, 2.907, -2.313], [-1.259, 0.727, -2.313], [-3.777, -0.727, -1.799], [-1.259, 3.634, -1.799], [-2.518, 1.454, -1.799], [-5.036, 1.454, -1.799], [0.0, 1.454, -1.799], [-3.777, -0.727, -0.257], [-1.259, 3.634, -0.257], [-2.518, 1.454, -0.257], [-5.036, 1.454, -0.257], [0.0, 1.454, -0.257], [-2.518, 0.0, 0.257], [0.0, 4.361, 0.257], [-1.259, 2.18, 0.257], [-3.777, 2.18, 0.257], [-5.036, 0.0, 0.257], [-2.518, 0.0, 1.799], [0.0, 4.361, 1.799], [-1.259, 2.18, 1.799], [-3.777, 2.18, 1.799], [-5.036, 0.0, 1.799], [-1.259, 0.727, 2.313], [-5.036, -1.454, 2.313], [0.0, 2.907, 2.313], [-2.518, 2.907, 2.313], [-3.777, 0.727, 2.313], [-1.259, 0.724, 3.848], [-5.037, -1.452, 3.85], [-0.001, 2.91, 3.851], [-2.517, 2.905, 3.852], [-3.776, 0.73, 3.85], [-5.035, 1.456, 4.363], [-6.298, -0.727, 4.364], [-3.777, -0.725, 4.362], [-2.516, 1.451, 4.367], [-1.26, 3.634, 4.367], [-3.782, -0.722, 5.903], [-5.033, 1.46, 5.903], [-6.297, -0.727, 5.904], [-2.517, 1.458, 5.906], [-1.263, 3.636, 5.906], [-6.296, -2.181, 6.42], [-1.258, 2.183, 6.419], [-3.775, 2.186, 6.42], [-5.041, 0.006, 6.415], [-2.522, 0.004, 6.416], [-3.775, 2.185, 7.96], [-6.295, 2.184, 7.962], [-2.524, 0.004, 7.957], [-1.262, 2.183, 7.958], [-5.04, 0.002, 7.954], [-3.783, 0.73, 8.472], [-2.518, 2.912, 8.474], [-1.263, 0.729, 8.469], [-5.034, -1.45, 8.473], [-6.298, 0.728, 8.472], [-3.781, 0.725, 10.018], [-2.52, 2.911, 10.02], [-1.262, 0.725, 10.017], [-5.041, -1.451, 10.019], [0.002, 2.912, 10.017], [-2.521, 1.454, 10.496], [-0.006, 1.458, 10.499], [-5.035, 1.457, 10.502], [-3.781, -0.728, 10.507], [-1.259, 3.633, 10.504], [-5.031, 1.456, 11.603], [-3.783, -0.728, 11.608], [-0.011, 1.465, 11.6], [-2.518, 1.455, 11.601], [-1.262, 3.627, 11.605], [-2.364, 1.216, 14.304], [-5.497, -2.061, 14.321], [-1.411, 3.436, 15.186], [-4.556, 0.163, 15.199], [-0.488, 1.287, 16.091], [-3.628, 2.376, 16.098], [-5.893, 1.283, 17.062], [-2.743, 0.191, 17.062], [-1.831, 2.379, 18.096], [-4.978, -0.892, 18.098], [-0.92, 0.207, 19.06], [-4.068, 1.296, 19.06], [-0.042, 2.377, 20.032], [-3.189, -0.894, 20.032], [-2.282, 1.287, 21.021], [-5.43, -1.984, 21.021], [-1.376, 3.47, 22.013], [-4.523, 0.199, 22.013], [-0.496, 1.28, 22.986], [-3.644, 2.37, 22.985], [-2.734, 0.195, 23.946], [-5.881, 1.286, 23.944]]}, "structure_relaxed_in_r2scan": {"lattice_angstrom": [[0.0, 4.361, 0.0], [-6.294, -2.18, 0.0], [1.847, -1.182, 42.282]], "species": ["Si", "Si", "Si", "Si", "Mo", "Mo", "Si", "Si", "H", "H", "H", "H", "H", "C", "C", "C", "C", "C", "C", "C", "C", "C", "C", "C", "C", "C", "C", "C", "C", "C", "C", "C", "C", "C", "C", "C", "C", "C", "C", "C", "C", "C", "C", "C", "C", "C", "C", "C", "C", "C", "C", "C", "C", "C", "C", "C", "C", "C", "C", "C", "C", "C", "C", "C", "C", "C", "C", "C", "C", "C", "C", "C", "C", "C", "C", "C", "C", "C", "C", "C", "C", "C", "C", "C", "C", "C", "C", "C", "C", "C", "C", "C", "C", "C", "C", "C", "C", "C", "C", "C", "C", "C", "C", "C", "C", "C", "C", "C", "C", "C", "C", "C", "C", "C", "C", "C", "C", "C", "C", "C", "C", "C", "C", "H", "H", "H", "H", "H", "Si", "Si", "Mo", "Mo", "Si", "Si", "Si", "Si", "Mo", "Mo", "Si", "Si", "Si", "Si", "Mo", "Mo", "Si", "Si", "Si", "Si", "Mo", "Mo"], "cartesian_positions_angstrom": [[-3.65, -0.769, -17.217], [-0.503, 2.502, -17.217], [-2.758, 1.409, -16.28], [-5.906, -1.862, -16.282], [-1.835, 3.628, -15.367], [-4.983, 0.357, -15.368], [-0.898, 1.48, -14.491], [-4.047, 2.572, -14.489], [-5.037, 0.003, -11.61], [-3.78, 2.184, -11.615], [-2.52, 0.003, -11.611], [-1.262, 2.18, -11.603], [-0.001, 0.005, -11.614], [-2.52, 0.003, -10.51], [-5.036, 0.002, -10.509], [-3.778, 2.183, -10.513], [-1.26, 2.179, -10.502], [-0.0, 0.005, -10.512], [-2.521, 2.91, -10.021], [-5.036, -1.451, -10.023], [-1.261, 0.725, -10.021], [-3.778, 0.731, -10.022], [-6.295, 0.732, -10.021], [-2.515, 2.909, -8.474], [-5.037, -1.449, -8.477], [-1.261, 0.731, -8.476], [-3.781, 0.726, -8.476], [-0.001, 2.906, -8.474], [-5.039, 1.459, -7.965], [-2.524, 1.455, -7.962], [-0.003, 1.453, -7.959], [-3.777, -0.728, -7.962], [-1.26, 3.64, -7.962], [-2.518, 1.455, -6.421], [-5.036, 1.451, -6.424], [-6.296, -0.722, -6.418], [-1.258, 3.636, -6.421], [-3.775, -0.727, -6.421], [-3.779, 2.181, -5.908], [-1.262, 2.184, -5.905], [0.001, 0.003, -5.908], [-5.035, -0.0, -5.906], [-2.519, 0.002, -5.908], [-3.777, 2.18, -4.368], [-1.259, 2.181, -4.367], [-5.037, -0.001, -4.368], [-0.001, 4.363, -4.368], [-2.519, 0.0, -4.368], [-5.036, -1.454, -3.854], [-2.52, 2.908, -3.854], [-3.779, 0.727, -3.854], [-0.002, 2.91, -3.854], [-1.261, 0.728, -3.854], [-5.036, -1.454, -2.313], [-2.518, 2.907, -2.313], [-3.777, 0.727, -2.313], [0.0, 2.907, -2.313], [-1.259, 0.727, -2.313], [-3.777, -0.727, -1.799], [-1.259, 3.634, -1.799], [-2.518, 1.454, -1.799], [-5.036, 1.454, -1.799], [0.0, 1.454, -1.799], [-3.777, -0.727, -0.257], [-1.259, 3.634, -0.257], [-2.518, 1.454, -0.257], [-5.036, 1.454, -0.257], [0.0, 1.454, -0.257], [-2.518, 0.0, 0.257], [0.0, 4.361, 0.257], [-1.259, 2.18, 0.257], [-3.777, 2.18, 0.257], [-5.036, 0.0, 0.257], [-2.518, 0.0, 1.799], [0.0, 4.361, 1.799], [-1.259, 2.18, 1.799], [-3.777, 2.18, 1.799], [-5.036, 0.0, 1.799], [-1.259, 0.727, 2.313], [-5.036, -1.454, 2.313], [0.0, 2.907, 2.313], [-2.518, 2.907, 2.313], [-3.777, 0.727, 2.313], [-1.256, 0.727, 3.854], [-5.034, -1.454, 3.854], [0.001, 2.907, 3.853], [-2.514, 2.905, 3.853], [-3.775, 0.726, 3.854], [-5.035, 1.453, 4.367], [-6.293, -0.726, 4.367], [-3.775, -0.728, 4.364], [-2.517, 1.452, 4.368], [-1.258, 3.635, 4.369], [-3.774, -0.727, 5.903], [-5.032, 1.452, 5.907], [-6.294, -0.727, 5.906], [-2.518, 1.453, 5.907], [-1.255, 3.632, 5.908], [-6.291, -2.181, 6.418], [-1.26, 2.179, 6.422], [-3.777, 2.182, 6.422], [-5.035, -0.001, 6.419], [-2.516, -0.001, 6.417], [-3.775, 2.175, 7.963], [-6.287, 2.176, 7.959], [-2.512, -0.0, 7.957], [-1.259, 2.178, 7.962], [-5.035, 0.001, 7.959], [-3.774, 0.72, 8.472], [-2.519, 2.908, 8.472], [-1.252, 0.724, 8.474], [-5.033, -1.451, 8.472], [-6.296, 0.723, 8.475], [-3.775, 0.729, 10.018], [-2.515, 2.903, 10.018], [-1.256, 0.726, 10.02], [-5.031, -1.459, 10.018], [0.001, 2.902, 10.021], [-2.516, 1.451, 10.505], [0.005, 1.448, 10.507], [-5.036, 1.449, 10.51], [-3.775, -0.726, 10.503], [-1.257, 3.633, 10.507], [-5.032, 1.446, 11.611], [-3.776, -0.724, 11.604], [0.005, 1.45, 11.608], [-2.517, 1.449, 11.607], [-1.256, 3.633, 11.608], [-2.357, 1.197, 14.411], [-5.506, -2.072, 14.412], [-1.42, 3.412, 15.284], [-4.568, 0.142, 15.284], [-0.498, 1.27, 16.199], [-3.645, 2.361, 16.198], [-5.9, 1.268, 17.133], [-2.752, 0.178, 17.132], [-1.84, 2.363, 18.177], [-4.987, -0.907, 18.177], [-0.92, 0.199, 19.139], [-4.067, 1.29, 19.139], [-0.048, 2.376, 20.1], [-3.195, -0.895, 20.1], [-2.278, 1.294, 21.096], [-5.425, -1.976, 21.096], [-1.36, 3.484, 22.092], [-4.508, 0.213, 22.092], [-0.488, 1.299, 23.054], [-3.636, 2.389, 23.054], [-2.716, 0.225, 24.017], [-5.863, 1.315, 24.017]]}}], "notes_on_the_results": {"notes": ["at hole barriers under 0.59 eV the Fermi level is inside r²SCAN's own valence band, whose holes may hold the barrier up"]}, "run_times": ["structure search with the learned potential PET-MAD, 5 runs (140 to 276 atoms): 887 to 2,290 s each on 16 vCPUs (AMD EPYC).", "r²SCAN relaxation in our DFT code, 4 runs (140 to 276 atoms): 313 to 606 s each on 16 vCPUs (Intel Xeon).", "r²SCAN single point in our DFT code, 4 runs (140 to 276 atoms): 254 to 611 s each on 16 vCPUs (Intel Xeon)."]}